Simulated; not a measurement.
{"material": "TiN(001) on N-ended Ta₂N(11−21) (ε-Fe₂N structure)", "family": "metal films on conducting carbides and nitrides", "design": {"metal": "TiN(001)", "substrate": "Ta2N(11-21):N"}, "interface": "TiN(001) on N-ended Ta₂N(11−21) (ε-Fe₂N structure)", "metal_structure": "rock salt", "model": "A clean film on a clean face, at 0 K. It is strained to a common cell with at least six of its atoms to a layer, and never to a smaller one or a multiple of that, even where the two lattices match, so it usually meets the face at many different sites. The work of adhesion is the work to part them, or twice the metal's surface energy if that is less. The contact angle follows from it by the Young–Dupré equation.", "method": "r²SCAN+rVV10 with PAW at 450 eV, in the DFT code. The learned potential PET-MAD searched for the face's reconstruction and the film's placing, and DFT relaxed the lowest that it found, with the ceramic's lower half held and the film's outer layers rigid. There is no dipole correction. Each material's crystal and surface energy, and an insulator's band edges, were calculated once beforehand, and aren't among this design's timed runs.", "check_against_measurements": {"summary": "The work of adhesion was compared with published wetting, mostly read at second hand (Samsonov 1980, Xiao 1996, Nicholas 1998, Frage 2002, and others). Nearly all is of liquid drops, whose works were divided by 0.78, the median ratio of the liquids' measured tensions to the calculated surface energies. Only six pairs on these crystals were scored, too few for a verdict. Changes between Ag, Cu, Co and Ni on TiN were 0.89 J/m² off, against 1.68 for predicting none. The one change of substrate was 2.7 J/m² off, against a single doubtful angle for Co on ZrN, so the least change is supported only for a change of metal. On TiN and TiC, Ag, Cu, Co and Sn came out 0.5 to 1.2 J/m² too high. Pairs that reacted in the laboratory or were disputed were left out, though some are allowed here, such as Co on TiC. The angle was not scored, and the height is unchecked. Those six are all on the rock salt structure. Two that were found later, Cu on Mo₂C and Ag on Ti₂SnC, were missed by 0.1 and 0.2 J/m². The second was calculated to wet fully, so its value is just twice silver's surface energy. The other structures are unchecked, as are films of Sb, Bi and compounds.", "properties": {"work of adhesion": {"bar": "missed, with an error in a change of 1.30 J/m² where at most 0.45 was allowed, on 4 independent changes where 8 were needed", "least_change_taken_as_resolved": "1.5 J/m²"}}}, "warnings": ["This face's ending names its highest atoms, or an ionic crystal's highest cation, which needn't make up its whole outer plane.", "The film is perfectly ordered, and none of its elements is let gather at a face. Its contact angle is only formal."], "work_of_adhesion_J_per_m2": 1.8, "work_to_part_J_per_m2": 1.8, "work_to_part_before_sides_relax_J_per_m2": 2.82, "work_to_part_by_PET_MAD_J_per_m2": 1.07, "given_back_as_sides_relax_J_per_m2": {"film": 0.7, "ceramic": 0.32}, "contact_angle_degrees": 89, "metal_surface_energy_J_per_m2": 1.78, "ceramic_surface_energy_mean_of_both_faces_J_per_m2": 2.89, "first_layer_above_highest_ceramic_atom_angstrom": 1.76, "first_layer_to_nearest_ceramic_atom": {"N–Ta": {"least_angstrom": 2.31, "mean_angstrom": 2.93, "film_atoms": 12, "film_atoms_near_the_least": 4, "near_means_within_angstrom": 0.35}, "N–N": {"least_angstrom": 2.28, "mean_angstrom": 2.69, "film_atoms": 12, "film_atoms_near_the_least": 6, "near_means_within_angstrom": 0.35}, "Ti–Ta": {"least_angstrom": 2.91, "mean_angstrom": 3.11, "film_atoms": 12, "film_atoms_near_the_least": 11, "near_means_within_angstrom": 0.35}, "Ti–N": {"least_angstrom": 1.96, "mean_angstrom": 2.52, "film_atoms": 12, "film_atoms_near_the_least": 7, "near_means_within_angstrom": 0.35}}, "in_the_top_angstrom_of_a_cell_of_the_bare_face": "4 N and 3 Ta", "area_angstrom2": 102.1, "film_principal_strains": [0.0201, -0.0655], "angle_as_laid_between_film_shortest_in_plane_bond_and_face_shortest_repeat_degrees": 8.2, "k_mesh": [3, 2, 1], "crystals": ["Ta₂N is indexed in P-31m, with a = 5.279 Å, c = 4.921 Å, as DFT relaxed it. It started from the Materials Project's entry mp-1079438, which PET-MAD relaxed first."], "structure_relaxed_by_PET_MAD": {"cell_angstrom": [[-5.792, 7.075, 0.0], [-8.641, -7.075, 0.0], [0.0, 0.0, 27.381]], "elements": ["Ta", "Ta", "Ta", "Ta", "Ta", "Ta", "N", "N", "Ta", "Ta", "Ta", "Ta", "Ta", "Ta", "N", "N", "N", "N", "Ta", "Ta", "Ta", "Ta", "Ta", "Ta", "N", "N", "Ta", "Ta", "Ta", "Ta", "Ta", "Ta", "N", "N", "N", "N", "Ta", "Ta", "Ta", "Ta", "Ta", "Ta", "N", "N", "Ta", "Ta", "Ta", "Ta", "Ta", "Ta", "N", "N", "N", "N", "Ta", "Ta", "Ta", "Ta", "Ta", "Ta", "N", "N", "Ta", "Ta", "Ta", "Ta", "Ta", "Ta", "N", "N", "N", "N", "Ti", "Ti", "Ti", "Ti", "Ti", "Ti", "Ti", "Ti", "Ti", "Ti", "Ti", "Ti", "N", "N", "N", "N", "N", "N", "N", "N", "N", "N", "N", "N", "Ti", "Ti", "Ti", "Ti", "Ti", "Ti", "Ti", "Ti", "Ti", "Ti", "Ti", "Ti", "N", "N", "N", "N", "N", "N", "N", "N", "N", "N", "N", "N", "Ti", "Ti", "Ti", "Ti", "Ti", "Ti", "Ti", "Ti", "Ti", "Ti", "Ti", "Ti", "N", "N", "N", "N", "N", "N", "N", "N", "N", "N", "N", "N", "Ti", "Ti", "Ti", "Ti", "Ti", "Ti", "Ti", "Ti", "Ti", "Ti", "Ti", "Ti", "N", "N", "N", "N", "N", "N", "N", "N", "N", "N", "N", "N"], "positions_angstrom": [[-10.752, -2.985, 5.674], [-9.327, 4.09, 5.674], [-12.839, -0.51, 5.656], [-5.622, -0.51, 5.656], [-8.921, -5.29, 5.663], [-7.496, 1.785, 5.663], [-5.354, 1.575, 5.519], [-6.779, -5.5, 5.519], [-5.172, 3.654, 5.948], [-6.596, -3.421, 5.948], [-3.223, 1.327, 5.938], [-10.44, 1.327, 5.938], [-8.438, -1.02, 5.875], [-7.014, 6.055, 5.875], [-8.677, -3.132, 5.5], [-7.253, 3.943, 5.5], [-12.303, -2.165, 6.831], [-5.086, -2.165, 6.831], [-5.487, 1.43, 7.822], [-6.912, -5.645, 7.822], [-8.816, -3.296, 7.852], [-7.391, 3.779, 7.852], [-10.763, -0.922, 7.803], [-3.546, -0.922, 7.803], [-8.65, -1.154, 7.96], [-1.434, -1.154, 7.96], [-1.248, 0.986, 8.215], [-8.465, 0.986, 8.215], [-5.119, 5.686, 8.199], [-6.543, -1.389, 8.199], [-3.157, 3.332, 8.212], [-4.582, -3.743, 8.212], [-12.25, -0.181, 9.187], [-5.033, -0.181, 9.187], [-8.388, -4.898, 9.187], [-6.963, 2.177, 9.187], [-8.764, -1.243, 10.132], [-1.651, -1.347, 10.137], [-3.564, 1.054, 10.149], [-10.781, 1.103, 10.159], [-5.496, 3.376, 10.15], [-6.918, -3.676, 10.183], [-3.378, 3.149, 10.335], [-4.784, -3.875, 10.451], [-11.754, -1.826, 10.429], [-4.601, -1.774, 10.641], [-9.88, -4.189, 10.566], [-8.436, 2.895, 10.651], [-6.547, 0.541, 10.647], [-13.758, 0.559, 10.438], [-8.325, -2.941, 13.626], [-6.55, 4.452, 13.536], [-10.219, -0.509, 11.441], [-3.09, -0.525, 11.52], [-3.551, 2.98, 12.46], [-10.825, 2.969, 12.62], [-5.473, 5.361, 12.24], [-6.898, -1.724, 12.892], [-1.551, 0.65, 12.433], [-8.782, 0.585, 12.644], [-6.693, 0.41, 12.936], [-13.9, 0.379, 12.627], [-6.374, 2.536, 12.974], [-7.883, -4.604, 12.642], [-4.572, 0.127, 13.002], [-11.845, 0.087, 12.661], [-9.916, -2.256, 12.646], [-8.42, 4.979, 12.976], [-3.079, 1.374, 13.595], [-10.48, 1.238, 13.546], [-12.049, -2.014, 12.663], [-4.802, -2.03, 12.984], [-14.836, 1.56, 15.657], [-12.787, 3.361, 15.36], [-10.526, 5.075, 15.299], [-16.985, -0.055, 15.216], [-12.918, -0.786, 15.651], [-10.783, 0.969, 15.488], [-8.632, 2.729, 15.435], [-15.05, -2.526, 15.477], [-16.795, 3.956, 15.651], [-14.637, 5.604, 15.289], [-12.501, 7.492, 15.243], [-18.814, 2.154, 15.234], [-14.78, 3.608, 15.772], [-12.563, 5.422, 15.308], [-10.435, 7.161, 15.317], [-16.84, 1.919, 15.739], [-12.815, 1.277, 15.501], [-10.681, 3.082, 15.472], [-8.508, 4.85, 15.312], [-14.955, -0.478, 15.546], [-10.882, -1.079, 15.504], [-8.692, 0.654, 15.44], [-6.52, 2.432, 15.33], [-13.023, -2.839, 15.548], [-16.915, 1.857, 17.706], [-14.721, 3.658, 17.72], [-12.567, 5.425, 17.609], [-10.42, 7.177, 17.596], [-14.99, -0.506, 17.657], [-12.782, 1.299, 17.658], [-10.639, 3.074, 17.6], [-8.499, 4.829, 17.573], [-13.059, -2.863, 17.659], [-10.852, -1.058, 17.662], [-8.692, 0.692, 17.6], [-6.549, 2.446, 17.575], [-14.84, 1.565, 17.675], [-12.68, 3.36, 17.589], [-10.532, 5.13, 17.503], [-17.024, -0.195, 17.579], [-12.916, -0.78, 17.656], [-10.741, 1.001, 17.624], [-8.591, 2.76, 17.538], [-15.095, -2.563, 17.616], [-16.79, 3.948, 17.675], [-14.606, 5.713, 17.586], [-12.449, 7.469, 17.492], [-18.947, 2.155, 17.583], [-14.847, 1.579, 19.769], [-12.687, 3.348, 19.769], [-10.527, 5.117, 19.769], [-17.008, -0.189, 19.769], [-12.917, -0.779, 19.769], [-10.756, 0.99, 19.769], [-8.596, 2.758, 19.769], [-15.077, -2.548, 19.769], [-16.778, 3.938, 19.769], [-14.618, 5.706, 19.769], [-12.458, 7.475, 19.769], [-18.938, 2.169, 19.769], [-14.733, 3.643, 19.769], [-12.572, 5.412, 19.769], [-10.412, 7.18, 19.769], [-16.893, 1.874, 19.769], [-12.802, 1.285, 19.769], [-10.642, 3.053, 19.769], [-8.481, 4.822, 19.769], [-14.962, -0.484, 19.769], [-10.871, -1.074, 19.769], [-8.711, 0.695, 19.769], [-6.551, 2.464, 19.769], [-13.032, -2.842, 19.769], [-16.893, 1.874, 21.881], [-14.733, 3.643, 21.881], [-12.572, 5.412, 21.881], [-10.412, 7.18, 21.881], [-14.962, -0.484, 21.881], [-12.802, 1.285, 21.881], [-10.642, 3.053, 21.881], [-8.481, 4.822, 21.881], [-13.031, -2.842, 21.881], [-10.871, -1.074, 21.881], [-8.711, 0.695, 21.881], [-6.551, 2.464, 21.881], [-14.847, 1.579, 21.881], [-12.687, 3.348, 21.881], [-10.527, 5.117, 21.881], [-17.008, -0.189, 21.881], [-12.917, -0.779, 21.881], [-10.756, 0.99, 21.881], [-8.596, 2.758, 21.881], [-15.077, -2.548, 21.881], [-16.778, 3.938, 21.881], [-14.618, 5.706, 21.881], [-12.458, 7.475, 21.881], [-18.938, 2.169, 21.881]]}, "structure_relaxed_by_DFT": {"cell_angstrom": [[-5.792, 7.075, 0.0], [-8.641, -7.075, 0.0], [0.0, 0.0, 27.381]], "elements": ["Ta", "Ta", "Ta", "Ta", "Ta", "Ta", "N", "N", "Ta", "Ta", "Ta", "Ta", "Ta", "Ta", "N", "N", "N", "N", "Ta", "Ta", "Ta", "Ta", "Ta", "Ta", "N", "N", "Ta", "Ta", "Ta", "Ta", "Ta", "Ta", "N", "N", "N", "N", "Ta", "Ta", "Ta", "Ta", "Ta", "Ta", "N", "N", "Ta", "Ta", "Ta", "Ta", "Ta", "Ta", "N", "N", "N", "N", "Ta", "Ta", "Ta", "Ta", "Ta", "Ta", "N", "N", "Ta", "Ta", "Ta", "Ta", "Ta", "Ta", "N", "N", "N", "N", "Ti", "Ti", "Ti", "Ti", "Ti", "Ti", "Ti", "Ti", "Ti", "Ti", "Ti", "Ti", "N", "N", "N", "N", "N", "N", "N", "N", "N", "N", "N", "N", "Ti", "Ti", "Ti", "Ti", "Ti", "Ti", "Ti", "Ti", "Ti", "Ti", "Ti", "Ti", "N", "N", "N", "N", "N", "N", "N", "N", "N", "N", "N", "N", "Ti", "Ti", "Ti", "Ti", "Ti", "Ti", "Ti", "Ti", "Ti", "Ti", "Ti", "Ti", "N", "N", "N", "N", "N", "N", "N", "N", "N", "N", "N", "N", "Ti", "Ti", "Ti", "Ti", "Ti", "Ti", "Ti", "Ti", "Ti", "Ti", "Ti", "Ti", "N", "N", "N", "N", "N", "N", "N", "N", "N", "N", "N", "N"], "positions_angstrom": [[-10.752, -2.985, 5.674], [-9.327, 4.09, 5.674], [-12.839, -0.51, 5.656], [-5.622, -0.51, 5.656], [-8.921, -5.29, 5.663], [-7.496, 1.785, 5.663], [-5.354, 1.575, 5.519], [-6.779, -5.5, 5.519], [-5.172, 3.654, 5.948], [-6.596, -3.421, 5.948], [-3.223, 1.327, 5.938], [-10.44, 1.327, 5.938], [-8.438, -1.02, 5.875], [-7.014, 6.055, 5.875], [-8.677, -3.132, 5.5], [-7.253, 3.943, 5.5], [-12.303, -2.165, 6.831], [-5.086, -2.165, 6.831], [-5.487, 1.43, 7.822], [-6.912, -5.645, 7.822], [-8.816, -3.296, 7.852], [-7.391, 3.779, 7.852], [-10.763, -0.922, 7.803], [-3.546, -0.922, 7.803], [-8.65, -1.154, 7.96], [-1.434, -1.154, 7.96], [-1.248, 0.986, 8.215], [-8.465, 0.986, 8.215], [-5.119, 5.686, 8.199], [-6.543, -1.389, 8.199], [-3.157, 3.332, 8.212], [-4.582, -3.743, 8.212], [-12.25, -0.181, 9.187], [-5.033, -0.181, 9.187], [-8.388, -4.898, 9.187], [-6.963, 2.177, 9.187], [-8.78, -1.28, 10.124], [-1.664, -1.338, 10.114], [-3.558, 1.057, 10.135], [-10.763, 1.096, 10.158], [-5.48, 3.38, 10.13], [-6.905, -3.668, 10.197], [-3.379, 3.162, 10.36], [-4.781, -3.874, 10.463], [-11.752, -1.814, 10.446], [-4.593, -1.773, 10.591], [-9.895, -4.194, 10.536], [-8.438, 2.897, 10.614], [-6.539, 0.556, 10.607], [-13.759, 0.558, 10.454], [-8.221, -2.857, 13.621], [-6.592, 4.421, 13.484], [-10.224, -0.519, 11.434], [-3.098, -0.514, 11.491], [-3.535, 2.997, 12.491], [-10.761, 2.995, 12.638], [-5.474, 5.4, 12.266], [-6.872, -1.695, 12.707], [-1.565, 0.663, 12.426], [-8.781, 0.621, 12.559], [-6.69, 0.392, 12.91], [-13.902, 0.382, 12.634], [-6.399, 2.522, 12.921], [-7.89, -4.583, 12.631], [-4.576, 0.142, 12.919], [-11.85, 0.111, 12.684], [-9.869, -2.272, 12.634], [-8.431, 4.984, 12.955], [-3.11, 1.347, 13.589], [-10.445, 1.242, 13.522], [-12.045, -1.983, 12.641], [-4.819, -1.997, 12.974], [-14.843, 1.592, 15.514], [-12.792, 3.396, 15.27], [-10.535, 5.114, 15.269], [-16.998, -0.042, 15.164], [-12.922, -0.769, 15.525], [-10.782, 0.978, 15.45], [-8.624, 2.748, 15.392], [-15.054, -2.505, 15.427], [-16.787, 3.957, 15.495], [-14.622, 5.61, 15.226], [-12.494, 7.497, 15.316], [-18.836, 2.163, 15.194], [-14.793, 3.612, 15.692], [-12.558, 5.443, 15.335], [-10.44, 7.179, 15.294], [-16.835, 1.939, 15.677], [-12.813, 1.291, 15.399], [-10.678, 3.097, 15.36], [-8.506, 4.868, 15.264], [-14.955, -0.465, 15.458], [-10.884, -1.068, 15.424], [-8.692, 0.667, 15.365], [-6.534, 2.453, 15.286], [-13.034, -2.814, 15.46], [-16.912, 1.879, 17.609], [-14.733, 3.667, 17.616], [-12.571, 5.428, 17.484], [-10.413, 7.193, 17.491], [-15.0, -0.479, 17.556], [-12.789, 1.326, 17.546], [-10.648, 3.088, 17.504], [-8.501, 4.845, 17.475], [-13.048, -2.858, 17.554], [-10.845, -1.053, 17.552], [-8.703, 0.705, 17.51], [-6.552, 2.467, 17.478], [-14.843, 1.583, 17.57], [-12.682, 3.369, 17.516], [-10.533, 5.138, 17.456], [-17.023, -0.184, 17.503], [-12.92, -0.763, 17.545], [-10.75, 1.015, 17.557], [-8.597, 2.778, 17.468], [-15.091, -2.543, 17.55], [-16.792, 3.962, 17.57], [-14.613, 5.729, 17.515], [-12.456, 7.488, 17.452], [-18.956, 2.176, 17.504], [-14.851, 1.595, 19.678], [-12.69, 3.363, 19.678], [-10.53, 5.132, 19.678], [-17.011, -0.174, 19.678], [-12.92, -0.764, 19.678], [-10.76, 1.005, 19.678], [-8.599, 2.774, 19.678], [-15.08, -2.532, 19.678], [-16.781, 3.953, 19.678], [-14.621, 5.722, 19.678], [-12.461, 7.49, 19.678], [-18.942, 2.184, 19.678], [-14.736, 3.658, 19.678], [-12.576, 5.427, 19.678], [-10.415, 7.196, 19.678], [-16.896, 1.889, 19.678], [-12.805, 1.3, 19.678], [-10.645, 3.068, 19.678], [-8.485, 4.837, 19.678], [-14.965, -0.469, 19.678], [-10.874, -1.058, 19.678], [-8.714, 0.71, 19.678], [-6.554, 2.479, 19.678], [-13.035, -2.827, 19.678], [-16.896, 1.889, 21.791], [-14.736, 3.658, 21.791], [-12.576, 5.427, 21.791], [-10.415, 7.196, 21.791], [-14.965, -0.469, 21.791], [-12.805, 1.3, 21.791], [-10.645, 3.069, 21.791], [-8.485, 4.837, 21.791], [-13.035, -2.827, 21.791], [-10.874, -1.058, 21.791], [-8.714, 0.71, 21.791], [-6.554, 2.479, 21.791], [-14.851, 1.595, 21.791], [-12.69, 3.363, 21.791], [-10.53, 5.132, 21.791], [-17.011, -0.174, 21.791], [-12.92, -0.764, 21.791], [-10.76, 1.005, 21.791], [-8.599, 2.774, 21.791], [-15.08, -2.532, 21.791], [-16.781, 3.953, 21.791], [-14.621, 5.722, 21.791], [-12.461, 7.49, 21.791], [-18.942, 2.184, 21.791]]}, "run_times": ["search of a film's placings with PET-MAD (168 atoms): 176 s on 16 vCPUs (AMD EPYC).", "r²SCAN+rVV10 relaxation of a slab, 5 runs (72 to 168 atoms): 62 to 650 s each on 16 vCPUs (AMD EPYC, Intel Xeon)."]}